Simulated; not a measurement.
{"formula": "ZrP2O6F2", "space_group": "P-3m1", "property": "phonon spectrum", "method": {"name": "harmonic phonons by finite displacements in r²SCAN+rVV10", "program": "The DFT code for the forces and phonopy 4.13 for the interpolation, with our own scripts for the force constants and sums", "known_error": "In our tests of r²SCAN on insulators without moments, the highest optical frequency at Γ, without any longitudinal shift, was typically 1.3% from the measured one (91 crystals) and the entropy at 298 K 1.2% (62), with nine in ten within about 6 and 4%, but one soft polar mode was 30% too low."}, "notes": ["The force constants are from frozen waves at 4 distinct wavevectors, on a superlattice that is at least 10 Å across.", "The LO–TO splitting is from Born charges and ε∞ found by perturbation theory with r²SCAN.", "The optical frequencies at Γ are without the shift of the longitudinal modes.", "The sums over the modes are given whether or not the crystal survives to each temperature, and leave out anharmonicity and thermal expansion.", "An instability between the calculated wavevectors could be missed, as could a weak one to a uniform strain.", "The Debye temperature is that of a Debye spectrum with the same mean frequency, and can lie far from the usual one, which rests on the sound waves.", "The remaining notes are on the crystal's structure and ground state.", "The gap in r²SCAN+rVV10 is typically 20 to 30% too narrow, by our tests."], "caution": "Some of these results are doubtful; see the notes after them.", "structure": {"cell": {"a": 5.464, "c": 5.695}, "sites": [["Zr", "1a", 0, 0, 0], ["P", "2d", "1/3", "2/3", 0.2771], ["O", "6i", 0.1796, 0.8204, 0.2067], ["F", "2d", "1/3", "2/3", 0.549]], "relaxed_in": "r²SCAN+rVV10", "starting_structure": "a calculated one from the Open Quantum Materials Database"}, "values": {"has_imaginary_modes": null, "highest_frequency_cm-1": 1306, "optical_frequencies_at_gamma_cm-1": [11, 11, 69, 168, 168, 170, 201, 201, 245, 245, 247, 309, 369, 369, 399, 399, 474, 514, 579, 579, 585, 585, 895, 896, 1083, 1099, 1099, 1103, 1103, 1154], "highest_longitudinal_frequency_at_gamma_cm-1": 1291, "frequencies_at_zone_boundary_cm-1": {"L": [25, 46, 81, 120, 127, 160, 181, 182, 185, 198, 225, 232, 237, 240, 313, 353, 388, 391, 392, 493, 497, 580, 585, 586, 602, 898, 907, 1088, 1100, 1105, 1107, 1116, 1279], "A": [45, 61, 61, 64, 64, 71, 160, 160, 170, 184, 184, 237, 253, 253, 355, 356, 356, 408, 408, 516, 517, 572, 572, 590, 590, 896, 938, 1099, 1099, 1103, 1103, 1134, 1169], "M": [58, 66, 77, 108, 128, 152, 179, 185, 191, 197, 226, 233, 234, 245, 327, 355, 384, 391, 396, 488, 499, 565, 592, 597, 600, 892, 895, 1095, 1100, 1102, 1104, 1121, 1306]}, "dispersion_cm-1": {"(ζ, 0, 0)": {"ζ = 0": [0, 0, 0, 11, 11, 69, 168, 169, 170, 201, 201, 245, 247, 309, 325, 369, 399, 399, 408, 474, 514, 579, 579, 585, 585, 895, 896, 1083, 1099, 1103, 1103, 1154, 1291], "ζ = 1/4*": [37, 45, 67, 83, 89, 115, 173, 177, 192, 199, 199, 228, 249, 277, 332, 362, 391, 396, 399, 479, 508, 566, 578, 598, 600, 894, 895, 1088, 1101, 1103, 1103, 1135, 1300], "ζ = 1/2": [58, 66, 77, 108, 128, 152, 179, 185, 191, 197, 226, 233, 234, 245, 327, 355, 384, 391, 396, 488, 499, 565, 592, 597, 600, 892, 895, 1095, 1100, 1102, 1104, 1121, 1306]}, "(ζ, ζ, 0)": {"ζ = 0": [0, 0, 0, 11, 11, 69, 168, 169, 170, 201, 201, 245, 247, 309, 325, 369, 399, 399, 408, 474, 514, 579, 579, 585, 585, 895, 896, 1083, 1099, 1103, 1103, 1154, 1291], "ζ = 1/3*": [64, 94, 94, 129, 136, 136, 174, 198, 198, 207, 207, 224, 232, 287, 287, 355, 379, 379, 402, 493, 493, 565, 589, 605, 605, 893, 893, 1087, 1087, 1097, 1129, 1129, 1296], "ζ = 1/2": [58, 66, 77, 108, 128, 152, 179, 185, 191, 197, 226, 233, 234, 245, 327, 355, 384, 391, 396, 488, 499, 565, 592, 597, 600, 892, 895, 1095, 1100, 1102, 1104, 1121, 1306]}, "(0, 0, ζ)": {"ζ = 0": [0, 0, 0, 11, 11, 69, 168, 168, 170, 201, 201, 245, 245, 247, 351, 369, 369, 399, 399, 514, 518, 579, 579, 585, 585, 895, 931, 1099, 1099, 1103, 1103, 1154, 1157], "ζ = 1/4*": [32, 40, 40, 46, 46, 70, 164, 164, 170, 193, 193, 242, 249, 249, 353, 362, 362, 404, 404, 515, 518, 575, 575, 588, 588, 895, 935, 1099, 1099, 1103, 1103, 1141, 1166], "ζ = 1/2": [45, 61, 61, 64, 64, 71, 160, 160, 170, 184, 184, 237, 253, 253, 355, 356, 356, 408, 408, 516, 517, 572, 572, 590, 590, 896, 938, 1099, 1099, 1103, 1103, 1134, 1169]}}, "density_of_states": {"bin_width_cm-1": 100, "percent_of_modes": [11, 19, 13, 13, 5, 12, 2, 0, 4, 2, 6, 9, 3, 0]}, "mean_frequency_cm-1": 485, "mean_frequency_by_element_cm-1": {"Zr": 234, "P": 665, "O": 503, "F": 375}, "debye_temperature_of_the_mean_frequency_K": 930, "widest_gap_cm-1": 286, "branch_groups": [{"branches": 19, "range_cm-1": [0, 408], "kinetic_energy_percent": {"O": 55, "F": 22, "Zr": 15}}, {"branches": 2, "range_cm-1": [474, 518], "kinetic_energy_percent": {"O": 60, "P": 20, "F": 19}}, {"branches": 4, "range_cm-1": [561, 606], "kinetic_energy_percent": {"O": 51, "P": 35}}, {"branches": 2, "range_cm-1": [892, 938], "kinetic_energy_percent": {"F": 56, "P": 38}}, {"branches": 6, "range_cm-1": [1079, 1306], "kinetic_energy_percent": {"O": 70, "P": 29}}], "zero_point_energy_meV_per_atom": 90.2, "vibrational_free_energy_meV_per_atom": {"50 K": 90, "100 K": 88, "200 K": 78, "298 K": 62, "600 K": -19, "1000 K": -177}, "vibrational_entropy_J_per_K_mol_atoms": {"50 K": 1.9, "100 K": 5.6, "200 K": 12.7, "298 K": 18.6, "600 K": 32.0, "1000 K": 43.6}, "isochoric_heat_capacity_J_per_K_mol_atoms": {"50 K": 3.3, "100 K": 7.6, "200 K": 13.1, "298 K": 16.5, "600 K": 21.5, "1000 K": 23.5}, "isochoric_specific_heat_at_298_K_J_per_g_K": 0.63, "mean_on_site_force_constant_N_per_m": {"Zr": 413, "P": 1078, "O": 378, "F": 249}, "rms_displacement_along_one_axis_at_298_K_Å": null, "rms_displacement_along_one_axis_at_0_K_Å": null, "rms_displacement_by_axis_at_298_K_Å": null}, "ground_state": {"method": "r²SCAN+rVV10", "program": "dft", "energy_above_hull_meV_per_atom": 0, "magnetic_order": "none"}, "notes_on_the_results": {"notes": ["No mode is imaginary at the wavevectors that were calculated. Between them the interpolation dips to 3i cm⁻¹ in a few modes, which is probably its own error.", "The mode of 11 cm⁻¹ at Γ is within the calculation's noise of zero, and so might be imaginary.", "The zone's boundary is listed only where a wave doubles the cell. The softest mode there has 33% of its kinetic energy on F, 31% on Zr and 29% on O. F moves furthest.", "The displacements are unsettled and may be far off, and the sums at 50 to 200 K are less sure than the rest, since they rest on the longest waves, which the interpolation makes too soft.", "The dispersion's lines are in the reciprocal axes of the conventional cell, and run from Γ up to the wave that doubles the primitive cell. A point with * is interpolated, which is least sure for the lowest branches, and can make a real mode imaginary. At ζ = 0 the longitudinal modes have their shift for that direction. Here the interpolation may well make the lowest modes too soft.", "The remaining notes are on the crystal's structure and ground state.", "The crystal's relaxation began in space group P-3 with 11 atoms in the primitive cell, and ended within 0.03 Å of the higher symmetry of space group P-3m1."]}, "run_times": {"this_property": ["r²SCAN+rVV10 single point, 11 runs (11 atoms, 72 k-points): 13 to 23 s each on 4 vCPUs, summing to 3.3 min.", "r²SCAN+rVV10 single point, 27 runs (22 atoms, 36 k-points): 6 to 11 s each on 16 vCPUs (AMD EPYC), summing to 3.8 min.", "r²SCAN DFPT permittivity and Born charges with their ground state (11 atoms, 72 k-points, further k-points of its own for the field's response): 8 s on 16 vCPUs (AMD EPYC).", "phonopy, phonon spectrum and thermal properties from given force constants (11 atoms): 8 s on 4 vCPUs (Intel Xeon).", "phonopy, phonon density of states from given force constants (11 atoms): 5 s on 4 vCPUs (Intel Xeon).", "phonopy, phonon dispersion from given force constants (11 atoms): 1 s on 4 vCPUs (Intel Xeon).", "Together these used 76 vCPU-minutes."]}}